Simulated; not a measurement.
{"formula": "Na2Ti3Cl8", "space_group": "C2/m", "property": "lattice thermal conductivity", "of": {"temperature_K": 300}, "method": {"name": "the phonons' Boltzmann equation with three-phonon, four-phonon and isotope scattering but none by spins, and wave-like tunnelling between branches, on forces from r²SCAN+U", "program": "The DFT code, phono3py 4.13 and FourPhonon 1.3, with our own scripts for the force constants", "known_error": "In our test of r²SCAN near 300 K on 44 crystals that are bonded in three dimensions, it lay typically 13% above single crystals' measured values and 50% above polycrystals', and one in ten was off by a factor of 2. None of those was a metal or a magnet, or held hydrogen."}, "notes": ["The conductivity is a mean over directions, for the perfect lattice as it is at 0 K, whether or not that survives to this temperature.", "The force constants were fitted to the forces in 108 randomly displaced supercells, with Born charges found by perturbation theory with PBEsol+U, on the crystal as relaxed in that, with a U of 4 eV on Ti.", "The forces are those of the ferrimagnetic state that was calculated, at 0 K. Heat that the spins carry is left out, and so is their scattering of phonons. That scattering would lower the lattice's part, above all where the spins are disordered. In our test at 300 K, MnF₂, MnO and MnTe, and NiO and Fe₂O₃ with a U, came out at 0.7 to 1.4 times their measured conductivities, but Cr₂O₃ at 3.4 times.", "The strongest bonds set the cubic forces' share, which says little of a loosely held atom.", "The carriers' medians are weighted by the heat that each mode carries, and that of the free path needn't be the product of the other two. These medians follow whichever modes still carry the heat, so more scattering can raise them.", "Branches are counted from the lowest at each wavevector.", "The phonons' mesh has 630 wavevectors, and a listed mode's share of the heat is that of all its equivalent wavevectors together. The modes nearest Γ also stand for the longer waves that the mesh misses, so their shares, and those of the lowest frequencies, depend on the mesh.", "Tunnelling between branches is in the conductivity, and is left out of the shares of the heat and of the medians.", "An element's sites are numbered in the order in which the structure lists them.", "The heat capacity and the diffusivity too are the vibrations' alone.", "Wavevectors q are in the reciprocal axes of the conventional cell.", "The remaining notes are on the crystal's structure and ground state.", "In our tests on five chlorides and bromides, the gap in r²SCAN with a U was up to 1.5 eV too narrow.", "r²SCAN+U can choose the wrong magnetic order, or give one to a crystal that really has none.", "With a U, an order of the d orbitals can distort a crystal far more than it really does."], "caution": "The crystal's structure or ground state is in some doubt; see the notes after the results.", "structure": {"cell": {"a": 12.961, "b": 7.519, "c": 7.844, "beta": 123.49}, "sites": [["Na", "4i", 0.3412, 0, 0.5262], ["Ti", "2a", 0, 0, 0], ["Ti", "4e", 0.25, 0.25, 0], ["Cl", "4i", 0.0959, 0, 0.7859], ["Cl", "4i", 0.3994, 0, 0.2211], ["Cl", "8j", 0.1605, 0.2384, 0.2216]], "relaxed_in": "r²SCAN+U (U = 1.4 eV on Ti)", "starting_structure": "a measured one from the Crystallography Open Database"}, "values": {"conductivity_W_per_m_K": 1.7, "conductivity_by_axis_W_per_m_K": {"a": 1.9, "b": 1.9, "c": 1.5}, "principal_conductivities_W_per_m_K": [1.3, 1.9, 1.9], "isotopically_pure_conductivity_W_per_m_K": 1.7, "conductivity_in_100_nm_grains_W_per_m_K": 1.4, "conductivity_by_axis_within_one_100_nm_grain_W_per_m_K": {"a": 1.6, "b": 1.6, "c": 1.2}, "frequency_below_which_heat_is_carried_in_100_nm_grains_cm-1": {"50%": 49, "90%": 132}, "percent_of_heat_by_the_lowest_three_branches_in_100_nm_grains": 71, "lattice_thermal_diffusivity_mm2_per_s": 1.1, "isochoric_heat_capacity_MJ_per_m3_K": 1.59, "heat_carriers": {"median_free_path_nm": 14, "median_speed_km_per_s": 2.1, "median_lifetime_ps": 5.8, "percent_of_heat_capacity_that_carries_half_the_heat": 1.5}, "frequency_below_which_heat_is_carried_cm-1": {"50%": 45, "90%": 119}, "percent_of_heat_by_frequency_cm-1": {"0 to 20": 15, "20 to 40": 29, "40 to 60": 26, "60 to 80": 11, "80 to 100": 6, "100 to 120": 3, "120 to 140": 3, "140 to 160": 1, "160 to 180": 1, "180 to 200": 1, "over 200": 4}, "percent_of_heat_by_branch": {"1": 21, "2": 33, "3": 23, "4": 3, "5": 2, "6": 2, "7 to 39": 16}, "modes_that_carry_the_most_heat": [{"branch": 3, "at": "q = (0, 1/9, 0)", "equivalent_wavevectors": 2, "frequency_cm-1": 20, "speed_km_per_s": 4.1, "lifetime_ps": 42, "percent_of_heat": 2.9}, {"branch": 2, "at": "q = (1/5, 0, 0)", "equivalent_wavevectors": 2, "frequency_cm-1": 13, "speed_km_per_s": 2.5, "lifetime_ps": 69, "percent_of_heat": 2.3}, {"branch": 2, "at": "q = (1/5, 0, −1/7)", "equivalent_wavevectors": 2, "frequency_cm-1": 15, "speed_km_per_s": 2.3, "lifetime_ps": 59, "percent_of_heat": 1.8}, {"branch": 3, "at": "q = (1/5, 1/9, 0)", "equivalent_wavevectors": 4, "frequency_cm-1": 30, "speed_km_per_s": 3.8, "lifetime_ps": 14, "percent_of_heat": 1.8}, {"branch": 2, "at": "q = (0, 1/9, 0)", "equivalent_wavevectors": 2, "frequency_cm-1": 11, "speed_km_per_s": 2.3, "lifetime_ps": 76, "percent_of_heat": 1.7}, {"branch": 1, "at": "q = (1/5, 1/9, −1/7)", "equivalent_wavevectors": 4, "frequency_cm-1": 16, "speed_km_per_s": 2.1, "lifetime_ps": 39, "percent_of_heat": 1.6}, {"branch": 2, "at": "q = (1/5, 1/9, −1/7)", "equivalent_wavevectors": 4, "frequency_cm-1": 17, "speed_km_per_s": 2.4, "lifetime_ps": 27, "percent_of_heat": 1.4}, {"branch": 1, "at": "q = (1/5, 0, 0)", "equivalent_wavevectors": 2, "frequency_cm-1": 12, "speed_km_per_s": 2.0, "lifetime_ps": 60, "percent_of_heat": 1.3}], "heat_capacity_weighted_anharmonic_linewidth_percent_of_frequency": 3.2, "cubic_forces_at_classical_thermal_displacements_percent_of_harmonic": 25, "four_phonon_percent_of_heat_carrying_phonons_scattering": 10, "tunnelling_percent_of_conductivity": 14}, "ground_state": {"method": "r²SCAN+U", "program": "dft", "energy_above_hull_meV_per_atom": 3, "magnetic_order": "ferrimagnetic", "kind_of_order_is_decided_in_this_method": false}, "notes_on_the_results": {"notes": ["The direction of the lowest principal value lies 1° from the normal to a and b.", "The conductivity would be 11% higher without four-phonon scattering, and unchanged in the relaxation-time approximation.", "Our own correction for the longest sound waves, which phono3py's mesh samples poorly, gives 9% of the conductivity.", "The grains' walls are taken to scatter every phonon. The conductivity in grains includes 0.23 W/(m K) of tunnelling, which was calculated again with the walls' scattering added to the modes' widths. The values by axis within one grain include tunnelling.", "Tunnelling isn't calculated again for the mean values without four-phonon scattering and with one isotope of each element, but is held at 0.23 W/(m K).", "By the fitted force constants, the lowest optical mode at Γ is 88 cm⁻¹, with 55% of its kinetic energy on Cl (36% on Cl3 and 19% on Cl2) and 45% on Ti (30% on Ti2 and 14% on Ti1); and the lowest mode of the waves that double the cell, at q = (0, 0, 1/2), is 31 cm⁻¹, moving the atoms mostly along b, with 62% of its kinetic energy on Cl (23% on Cl3 and 22% on Cl1) and 37% on Ti (27% on Ti2 and 11% on Ti1). Under 40 cm⁻¹ the fit can be off by tens of cm⁻¹, and can hide a weak instability. A mode can be low because its atoms are heavy, so these shares needn't show which atom is held most loosely.", "A separate calculation of its harmonic spectrum, by frozen waves, found no imaginary mode at its own wavevectors.", "The remaining notes are on the crystal's structure and ground state.", "Its volume ends 11% larger than in the measured structure from which it began, which is beyond the usual error.", "The crystal's structure is within 0.1 Å of space group R-3m.", "The crystal's relaxation began in space group R3m with 13 atoms in the primitive cell, and didn't keep that symmetry.", "The magnetic order is undecided, since the lowest states are too close to rank with confidence."]}, "run_times": {"this_property": ["Drawing of randomly displaced supercells: 2 s on 4 vCPUs (AMD EPYC).", "r²SCAN+U single point, 67 runs (spin-polarised): from 44 s (39 atoms, 4 k-points) to 7.9 min (52 atoms, 4 k-points) on 4 vCPUs, summing to 2.6 h.", "r²SCAN+U single point, 45 runs (spin-polarised): from 14 s (39 atoms, 4 k-points) to 2.3 min (65 atoms, 2 k-points) on 16 vCPUs, summing to 28 min.", "PBEsol+U single point, 5 runs (13 atoms, spin-polarised): from 7 s (16 k-points, light settings) to 66 s (5×5×5 k-mesh) on 4 vCPUs (Intel Xeon), summing to 2.1 min.", "PBEsol+U search for the lowest filling of the orbitals, 2 runs (13 atoms, 2×2×2 k-mesh, spin-polarised, light settings): 9 to 91 s each on 4 vCPUs (Intel Xeon).", "PBEsol+U relaxation (13 atoms, 3×3×3 k-mesh, spin-polarised, 4 steps): 28 s on 4 vCPUs (Intel Xeon 6975P-C).", "PBEsol+U single point with band energies, 2 runs (13 atoms, 5×5×5 k-mesh, spin-polarised): 16 s (bands at 10 k-points) and 64 s (bands at 86 k-points) on 4 vCPUs.", "PBEsol+U DFPT permittivity and Born charges with their ground state (13 atoms, 3×3×3 k-mesh, further k-points of its own for the field's response, spin-polarised): 2.2 min on 4 vCPUs (Intel Xeon 6975P-C).", "phono3py and FourPhonon, phonon Boltzmann transport with three-phonon scattering and randomly sampled four-phonon processes, after a fit of force constants to given forces (13 atoms, 630 three-phonon q-points): 6.2 min on 16 vCPUs (AMD EPYC).", "Together these used 20 vCPU-hours."]}}